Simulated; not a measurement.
{"formula": "FrKSe5", "space_group": "Cm", "property": "spin–orbit splittings at the band edges", "method": {"name": "r²SCAN with spin–orbit coupling", "program": "dft", "known_error": "In our tests on 11 semiconductors with no atom heavier than tellurium, r²SCAN's split-off energies were typically 5% under the measured ones (in Carrier and Wei, arXiv:cond-mat/0403409), while its gaps are usually too narrow, and its spin splittings have had only one test against measurement (Sakano et al., arXiv:1205.3005)."}, "notes": ["The bands, and so the gap, were made self-consistent with spin–orbit coupling, with no atom moved.", "Coordinates of k are in the reciprocal axes of the conventional cell.", "The remaining notes are on the crystal's structure and ground state.", "Nearly all the compounds of Fr from which the hull is built are copies of like elements' compounds, so a missing competing phase is likelier than usual.", "The gap in r²SCAN+rVV10 is typically 20 to 30% too narrow, by our tests."], "caution": "The crystal's structure or ground state is in some doubt; see the notes after the results.", "structure": {"cell": {"a": 11.973, "b": 8.981, "c": 4.842, "beta": 120.01}, "sites": [["Fr", "2a", 0, 0, 0], ["K", "2a", 0.3679, 0, 0.7637], ["Se", "2a", 0.6621, 0, 0.4497], ["Se", "4b", 0.11, 0.2925, 0.6724], ["Se", "4b", 0.2969, 0.25, 0.1735]], "relaxed_in": "r²SCAN+rVV10", "starting_structure": "a guess, made by putting other elements into another crystal's structure, with its cell estimated from like compounds, by learned potentials and a fit to DFT's volumes"}, "values": {"r²SCAN_gap_without_the_coupling_eV": 1.19, "r²SCAN_gap_with_the_coupling_eV": 1.17, "valence_top_at": "near k = (0.02, 0, −0.01)", "conduction_bottom_at": "near k = (1, 0.03, 0)", "valence_spin_splitting_meV": 1, "valence_spin_splitting_coefficient_α_eV_Å": 0.09, "conduction_spin_splitting_meV": 4, "conduction_spin_splitting_coefficient_α_eV_Å": 0.1}, "ground_state": {"method": "r²SCAN+rVV10", "program": "dft", "energy_above_hull_meV_per_atom": 30, "magnetic_order": "none"}, "notes_on_the_results": {"notes": ["Without the coupling, neither edge is a threefold level that lies clear of the other bands, so no split-off energy is given.", "Spins at the valence edge: the band's two branches lie within 1 meV of each other. Near Γ they part by 2αk, with a linear coefficient α of 0.09 eV Å along [0 1 0], under 0.05 roughly along [0 0 1], and next to nothing at right angles to both. The spins keep mostly to one axis, along [1 0 3]. Their component along it makes up 91% of their squared length, with each direction of k weighted by its splitting squared. Rashba's pattern makes up 66% of the spins' squared length, with the same weights.", "Spins at the conduction edge: the band's two branches lie 4.3 meV apart. The edge lies 0.022 Å⁻¹ from the zone-boundary point k = (1, 0, 0), where time reversal makes them meet, and under 1 meV lower than the band there. Near that point they part by 2αk, with a linear coefficient α of 0.10 eV Å along [0 1 0], 0.06 along [1 0 −3], and next to nothing at right angles to both. The spins mix Rashba's pattern with Dresselhaus's. Their component along any one axis makes up at most 76% of their squared length, with each direction of k weighted by its splitting squared. Rashba's pattern makes up 33% of the spins' squared length, with the same weights.", "The remaining notes are on the crystal's structure and ground state.", "The crystal's relaxation moved far from the starting structure."]}, "run_times": {"this_property": ["r²SCAN single point, 2 runs (7 atoms): 20 s (45 k-points) and 55 s (180 k-points) on 4 vCPUs (Intel Xeon).", "r²SCAN single point with band energies, 2 runs (7 atoms, 45 k-points): 25 s (bands at 27 k-points) and 59 s (bands at 105 k-points) on 4 vCPUs (Intel Xeon).", "r²SCAN+SOC single point with band energies (7 atoms, 45 k-points, with a search for the band edges over many further k-points): 4.4 min on 16 vCPUs (Intel Xeon).", "Together these used 81 vCPU-minutes."]}}